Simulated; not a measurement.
{"formula": "Li2CdSiS4", "space_group": "Pmn2_1", "property": "infrared spectrum", "method": {"name": "r²SCAN, from the harmonic vibrations at Γ and the Born charges", "program": "dft", "known_error": "In our tests of r²SCAN on 200 measured infrared and Raman lines of 41 crystals, half of the frequencies were within 1.6% and nine in ten within 7%, soft ones worst, but no intensity was compared with a measurement."}, "notes": ["By symmetry, the optical modes are 10A2, seen in Raman spectra alone; and 13A1 + 9B1 + 13B2, seen in both Raman and infrared spectra.", "Only a few kinds of bond are examined in naming a mode's motion, so it may also stretch others.", "The lines are at their harmonic, transverse frequencies. Stability away from Γ wasn't calculated. Intensities are areas, averaged over directions and for a mole of the formula as it's written. A relative one has the largest as 100, and is null where symmetry forbids the line. Brackets give the direction of the field that is absorbed. Only the main shares of the kinetic energy are given.", "The remaining notes are on the crystal's structure and ground state.", "The gap in r²SCAN is typically 20 to 30% too narrow, by our tests."], "values": {"infrared_active_lines": 35, "strongest_line_cm-1": 495, "its_intensity_km_per_mol": 670, "total_intensity_km_per_mol": 3114, "highest_polar_longitudinal_frequency_cm-1": 565, "lines": [{"frequency_cm-1": 52, "symmetry": "A2", "relative_intensity": null, "raman_active": true, "kinetic_energy": "Cd 76%, S 20%"}, {"frequency_cm-1": 62, "symmetry": "A1 (∥ c)", "relative_intensity": 0, "raman_active": true, "kinetic_energy": "Cd 77%, S 20%"}, {"frequency_cm-1": 72, "symmetry": "B2 (∥ b)", "relative_intensity": 0, "raman_active": true, "kinetic_energy": "Cd 84%"}, {"frequency_cm-1": 79, "symmetry": "B1 (∥ a)", "relative_intensity": 4, "raman_active": true, "kinetic_energy": "S 49%, Cd 41%"}, {"frequency_cm-1": 86, "symmetry": "A2", "relative_intensity": null, "raman_active": true, "kinetic_energy": "S 83%, Li 17%", "motion": "turns SiS₄ groups"}, {"frequency_cm-1": 95, "symmetry": "A1 (∥ c)", "relative_intensity": 3, "raman_active": true, "kinetic_energy": "S 51%, Cd 34%"}, {"frequency_cm-1": 103, "symmetry": "B2 (∥ b)", "relative_intensity": 0, "raman_active": true, "kinetic_energy": "S 44%, Cd 38%"}, {"frequency_cm-1": 126, "symmetry": "A1 (∥ c)", "relative_intensity": 3, "raman_active": true, "kinetic_energy": "S 47%, Cd 25%, Si 24%"}, {"frequency_cm-1": 141, "symmetry": "B2 (∥ b)", "relative_intensity": 0, "raman_active": true, "kinetic_energy": "S 60%, Si 22%", "motion": "shifts SiS₄ groups"}, {"frequency_cm-1": 152, "symmetry": "A2", "relative_intensity": null, "raman_active": true, "kinetic_energy": "S 76%, Li 15%"}, {"frequency_cm-1": 164, "symmetry": "A2", "relative_intensity": null, "raman_active": true, "kinetic_energy": "S 77%"}, {"frequency_cm-1": 165, "symmetry": "B1 (∥ a)", "relative_intensity": 0, "raman_active": true, "kinetic_energy": "S 79%, Li 20%", "motion": "bends SiS₄ groups"}, {"frequency_cm-1": 187, "symmetry": "B1 (∥ a)", "relative_intensity": 0, "raman_active": true, "kinetic_energy": "S 93%", "motion": "turns SiS₄ groups"}, {"frequency_cm-1": 194, "symmetry": "A1 (∥ c)", "relative_intensity": 0, "raman_active": true, "kinetic_energy": "S 70%"}, {"frequency_cm-1": 203, "symmetry": "B2 (∥ b)", "relative_intensity": 4, "raman_active": true, "kinetic_energy": "S 83%", "motion": "turns SiS₄ groups"}, {"frequency_cm-1": 205, "symmetry": "A2", "relative_intensity": null, "raman_active": true, "kinetic_energy": "S 66%"}, {"frequency_cm-1": 210, "symmetry": "B1 (∥ a)", "relative_intensity": 9, "raman_active": true, "kinetic_energy": "S 64%, Si 17%"}, {"frequency_cm-1": 223, "symmetry": "B1 (∥ a)", "relative_intensity": 10, "raman_active": true, "kinetic_energy": "S 73%, Li 16%"}, {"frequency_cm-1": 226, "symmetry": "A2", "relative_intensity": null, "raman_active": true, "kinetic_energy": "S 74%, Li 15%", "motion": "stretches Cd–S"}, {"frequency_cm-1": 254, "symmetry": "A1 (∥ c)", "relative_intensity": 4, "raman_active": true, "kinetic_energy": "S 88%", "motion": "bends SiS₄ groups"}, {"frequency_cm-1": 263, "symmetry": "B2 (∥ b)", "relative_intensity": 0, "raman_active": true, "kinetic_energy": "S 84%", "motion": "bends SiS₄ groups"}, {"frequency_cm-1": 273, "symmetry": "A1 (∥ c)", "relative_intensity": 4, "raman_active": true, "kinetic_energy": "S 75%", "motion": "bends SiS₄ groups"}, {"frequency_cm-1": 275, "symmetry": "B2 (∥ b)", "relative_intensity": 2, "raman_active": true, "kinetic_energy": "S 83%", "motion": "bends SiS₄ groups"}, {"frequency_cm-1": 290, "symmetry": "A1 (∥ c)", "relative_intensity": 13, "raman_active": true, "kinetic_energy": "S 86%", "motion": "bends SiS₄ groups"}, {"frequency_cm-1": 295, "symmetry": "B2 (∥ b)", "relative_intensity": 8, "raman_active": true, "kinetic_energy": "S 88%", "motion": "bends SiS₄ groups"}, {"frequency_cm-1": 340, "symmetry": "B2 (∥ b)", "relative_intensity": 16, "raman_active": true, "kinetic_energy": "Li 65%, S 35%"}, {"frequency_cm-1": 344, "symmetry": "A2", "relative_intensity": null, "raman_active": true, "kinetic_energy": "Li 82%, S 18%"}, {"frequency_cm-1": 345, "symmetry": "B1 (∥ a)", "relative_intensity": 6, "raman_active": true, "kinetic_energy": "Li 86%"}, {"frequency_cm-1": 349, "symmetry": "A1 (∥ c)", "relative_intensity": 2, "raman_active": true, "kinetic_energy": "Li 86%"}, {"frequency_cm-1": 357, "symmetry": "A1 (∥ c)", "relative_intensity": 49, "raman_active": true, "kinetic_energy": "Li 78%, S 21%"}, {"frequency_cm-1": 357, "symmetry": "B2 (∥ b)", "relative_intensity": 65, "raman_active": true, "kinetic_energy": "Li 87%"}, {"frequency_cm-1": 360, "symmetry": "B1 (∥ a)", "relative_intensity": 5, "raman_active": true, "kinetic_energy": "Li 75%, S 25%"}, {"frequency_cm-1": 363, "symmetry": "A2", "relative_intensity": null, "raman_active": true, "kinetic_energy": "Li 72%, S 28%"}, {"frequency_cm-1": 376, "symmetry": "B2 (∥ b)", "relative_intensity": 0, "raman_active": true, "kinetic_energy": "Li 75%, S 25%"}, {"frequency_cm-1": 384, "symmetry": "A2", "relative_intensity": null, "raman_active": true, "kinetic_energy": "Li 77%, S 23%"}, {"frequency_cm-1": 385, "symmetry": "B1 (∥ a)", "relative_intensity": 28, "raman_active": true, "kinetic_energy": "Li 77%, S 23%"}, {"frequency_cm-1": 386, "symmetry": "A1 (∥ c)", "relative_intensity": 6, "raman_active": true, "kinetic_energy": "Li 81%, S 18%"}, {"frequency_cm-1": 396, "symmetry": "A1 (∥ c)", "relative_intensity": 1, "raman_active": true, "kinetic_energy": "S 92%", "motion": "stretches Si–S symmetrically"}, {"frequency_cm-1": 425, "symmetry": "B2 (∥ b)", "relative_intensity": 0, "raman_active": true, "kinetic_energy": "S 60%, Li 39%", "motion": "stretches Si–S symmetrically"}, {"frequency_cm-1": 495, "symmetry": "B1 (∥ a)", "relative_intensity": 100, "raman_active": true, "kinetic_energy": "Si 64%, S 35%", "motion": "stretches Si–S antisymmetrically"}, {"frequency_cm-1": 506, "symmetry": "A1 (∥ c)", "relative_intensity": 79, "raman_active": true, "kinetic_energy": "Si 62%, S 38%", "motion": "stretches Si–S antisymmetrically"}, {"frequency_cm-1": 507, "symmetry": "A2", "relative_intensity": null, "raman_active": true, "kinetic_energy": "Si 65%, S 34%", "motion": "stretches Si–S antisymmetrically"}, {"frequency_cm-1": 516, "symmetry": "A1 (∥ c)", "relative_intensity": 0, "raman_active": true, "kinetic_energy": "Si 65%, S 34%", "motion": "stretches Si–S antisymmetrically"}, {"frequency_cm-1": 521, "symmetry": "B2 (∥ b)", "relative_intensity": 5, "raman_active": true, "kinetic_energy": "Si 65%, S 35%", "motion": "stretches Si–S antisymmetrically"}, {"frequency_cm-1": 540, "symmetry": "B2 (∥ b)", "relative_intensity": 37, "raman_active": true, "kinetic_energy": "Si 65%, S 33%", "motion": "stretches Si–S antisymmetrically"}]}, "structure": {"cell": {"a": 7.662, "b": 6.801, "c": 6.342}, "sites": [["Li", "4b", 0.2457, 0.1702, 0], ["Cd", "2a", 0, 0.3554, 0.4998], ["Si", "2a", 0, 0.6756, 1.0006], ["S", "2a", 0, 0.3761, 0.903], ["S", "2a", 0, 0.6947, 0.3361], ["S", "4b", 0.223, 0.8282, 0.8825]], "relaxed_in": "r²SCAN", "starting_structure": "a calculated one from the Open Quantum Materials Database"}, "ground_state": {"method": "r²SCAN", "program": "dft", "energy_above_hull_meV_per_atom": 0, "magnetic_order": "none"}, "notes_on_the_results": {"notes": ["The Born charges, as means over directions and each element's atoms, are 1.06 for Li, 2.14 for Cd, 2.71 for Si and −1.74 for S. A line's dipole needn't follow from the mean Born charges, since their principal values run from 1.65 to 2.48 for Cd, from 2.12 to 3.10 for Si and from −2.59 to −1.22 for S."]}, "run_times": {"this_property": ["r²SCAN DFPT Γ-point phonons, permittivity and Born charges with their ground state (16 atoms, 36 k-points, further k-points of its own for the field's response): 6 s on one H100 GPU."]}}